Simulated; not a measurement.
{"subject": "MgZnO₂ with H on 1.56% of the O sites (6.6×10²⁰ cm⁻³)", "series": ["Dopants on 1.56% of the O sites of MgZnO₂ (6.6×10²⁰ cm⁻³)", "H on O in MgZnO₂"], "host": {"name": "MgZnO₂", "space_group": "Pmc2_1", "conventional_vectors_ang": {"a": [-3.265, 0.0, 0.0], "b": [0.0, 5.614, 0.0], "c": [0.0, 0.0, -5.153]}, "about": "Its lattice was relaxed beforehand in our DFT code, with r²SCAN. It's an ordered model of an alloy whose real crystals are usually disordered.", "conduction_edge_at": "Γ", "valence_edge_at": "Γ"}, "cell": {"about": "One neutral dopant in a periodic cell with the undoped lattice, so the dopants form an ordered array, all of them substitutional, with no pairs, clusters or compensating defects. It doesn't show whether so much can be dissolved, or how much of it would be active in a real sample. In particular, one neutral dopant can't form a negative DX centre by taking another's electron.", "formula": "Mg32Zn32O63H", "nearest_dopants_apart_ang": 12.2, "vectors_ang": [[6.529, 0.0, 10.305], [6.529, 0.0, -10.305], [6.529, 11.228, 0.0]]}, "structure": {"method": "r²SCAN in VASP 6.6.1 (our patched build), on a k-mesh of 3×3×3, through Γ, with our own optimiser. PBEsol first relaxed 12 starts with no symmetry in a cell of 64 atoms: the dopant on each of the 2 distinct sites, and on the best one or two, with its neighbours moved out or in, with a bond broken in either of two ways, and shaken. r²SCAN then relaxed the lowest few there, each with the symmetry that it nearly had, and the best once more with no symmetry and a bond stretched. The lowest, and up to three others that might be lower at this concentration, were then relaxed in this cell. A form with less symmetry is taken only if it's lower by about 0.03 eV. In r²SCAN, a dopant whose valence differs from the replaced atom's began with a moment, and unless one is given lost it, or was lower without it. A hybrid's own relaxation, which wasn't run, might trap a carrier that this leaves free.", "site": "O 2a, beside 2 Mg and 2 Zn", "point_group": "m", "keeps_the_site's_symmetry": true, "dopant's_move_ang": 0.15, "bonds_ang": ["Zn 1.948", "Zn 1.948", "Mg 2.227", "Mg 2.299"], "the_replaced_atom's_bonds_ang": ["Mg 1.967", "Mg 1.973", "Zn 1.983", "Zn 1.983"], "atoms_near_the_dopant_ang": ["H 0.000 0.000 0.000", "Zn 1.668 0.844 -0.547", "Zn -1.668 0.844 -0.547", "Mg 0.000 -2.152 -0.574", "Mg 0.000 -0.078 2.298", "O 1.612 0.794 -2.500", "O -1.612 0.794 -2.500", "O 1.617 2.681 0.062", "O -1.617 2.681 0.062", "Mg 0.000 -0.104 -3.147", "O 0.000 -1.955 -2.494", "O -1.654 0.820 2.620", "O 1.654 0.820 2.620", "O 3.232 -0.142 0.060", "O -3.232 -0.142 0.060", "O 0.000 -1.972 2.622", "O -1.640 -2.911 0.062", "O 1.640 -2.911 0.062", "Mg 0.000 3.616 -0.533", "Zn -1.638 2.717 2.064", "Zn 1.638 2.717 2.064", "Mg -3.276 -0.101 2.036", "Mg 3.276 -0.101 2.036", "Mg -3.272 -2.019 -0.545", "Mg 3.272 -2.019 -0.545", "Zn -1.653 -2.935 2.059", "Zn 1.654 -2.935 2.059"], "other_forms": [{"energy_over_it_eV": 0.06, "site": "O 2b, beside 2 Mg and 2 Zn", "point_group": "m", "keeps_the_site's_symmetry": true, "dopant's_move_ang": 0.13, "bonds_ang": ["Zn 1.872", "Mg 2.145", "Mg 2.145", "Zn 2.147"]}], "notes": ["Another site or form lies close, and the other methods might prefer it."]}, "lattice_strain": {"method": "r²SCAN in VASP 6.6.1 (our patched build): the doped cell's stress, less the undoped cell's and corrected for the plane waves' cutoff and the forces left on its atoms, over the host's stiffness. This is the strain that would free the cell, to first order, averaged over the dopant's orientations. It includes the free carriers' own effect. The bands below are at the undoped lattice, and the gap's further change is the undoped host's under this strain, in r²SCAN.", "known_error": "Against measured lattices, for 17 dopants in Si, Ge, diamond, GaAs, GaSb and two oxides, the median error in the strain over the dopants' density was 0.25 Å³, or 9%, with every sign right, which passed our check. In those oxides, Nb's in SrTiO₃ was 1% too large, and Sn's in In₂O₃ 37% too small. It has no layered host.", "mean_linear_strain_percent": 0.131, "by_axis_percent": {"along a": 0.107, "along b": 0.16, "along c": 0.125}, "linear_strain_over_the_dopants'_density_ang3": 1.97, "gap's_further_change_eV": -0.013}, "bands": {"method": "Each method is a self-consistent run in VASP 6.6.1 (our patched build) on the structure above, with a Gaussian smearing of 0.08 eV and no spin–orbit coupling. Our own script unfolds its orbitals by projecting them on the host's Bloch states. A doped cell's band edge is where most of the weight of the host's edge state has gone, so the dopant's own states may lie in the gap beyond it. Where the dopant splits degenerate states, an edge or valley is the mean of those that fold onto one k-point of the cell. Changes are from the same cell with no dopant, and an edge's own shift is against the mean potential at the cores of the host's atoms beyond the dopant's neighbours. A share on an atom is that of the weight within all the atoms' spheres. Carriers count as free where over half of their orbital (or 35%, if that gives a whole number of them) lies on the host's few states nearest the edge, or nearly all on its nearest dozen, and the edge itself holds some. Two filled orbitals that share one such state evenly count as one. The plane waves reach 430 eV, with the PAW files H_GW, Mg_GW, O_GW and Zn_GW. The undoped host's Fermi surface for that many carriers comes from fine k-meshes of its primitive cell, in the same method, at 0 K, and gives the rigid bands' values. The unfolded band's shift and slope at one pair of k-points then give the values with the dopant, and those with the same carriers in a uniform background in its place. Those points lie away from the array's Bragg planes, on HSE06's surface for the nearest of 0.5, 1, 2 or 3 carriers in the cell. An ordered array also slows an orbital just by mixing in the host's states that it folds nearby, as a random alloy wouldn't. So the slope is divided by that which the same mixture of up to 14 of the nearest would have in the rigid bands. The Fermi level and the edges keep the array's repulsion between those states, except among nearly level ones, whose mean is taken. The optical mass is ne²/ε₀ωp², with ωp unscreened, so a measured plasma edge lies lower by about √ε∞. It has no enhancement by phonons. None of these functionals has the carriers' dynamical screening, which narrows a real doped crystal's gap, and only the hybrid has part of their exchange. The absorption edge is the lowest vertical transition that the carriers don't block, whether or not it's allowed, with no excitons or band tails. The band that holds no carriers is taken to shift as its edge does. The array folds host states near the conduction edge onto each other, and the dopant's self-consistent potential mixes them. The scattering potential is the root-mean-square matrix element between those that first become nearly level, about 0.78 eV from the edge and 0.56 Å⁻¹ apart, times the cell's volume. Where a second band is nearly level at the same wavevector, the mean includes the element with it too, which may be zero by symmetry. In the Born approximation the rate of scattering between them goes as its square. It isn't a mobility, and says nothing of scattering between other states. It's left out where the dopant mixes them strongly with further levels.", "known_error": "The masses missed our check against measured plasma energies: for 10 pairs of host and dopant, HSE06's median error was 32%, and the meta-GGAs' 19 to 34%. In HSE06, Mo in In₂O₃ got no mass, and counts as a miss. P in Ge was within 1%, Sn in In₂O₃ about 10% too light, C in GaAs 45% too heavy, and Nb in SrTiO₃ 65% too light. Two labs' masses for Al in ZnO themselves differ by a factor of 1.8. The rise of the absorption edge, or of the Fermi level over the valence edge, missed our check: for 10 donors in oxides and GaN, HSE06's was always above the measured one, by a median of 0.24 eV, or 82%, and the meta-GGAs' by 0.23 to 0.29 eV. It had the right order in 39 of the 41 pairs of one lab's samples that differ by over 0.05 eV. The gap's narrowing by carriers missed our check: for Si in β-Ga₂O₃ and Zn in GaAs, HSE06 gave only about 12% of that inferred from measurements, and the meta-GGAs about 5%. In our tests on F in ZnO and Al in Si, a cutoff of 620 eV with finer grids moved the meta-GGAs' change of gap, Fermi level and mass by at most 1%. For Al in 54 atoms of Si, a finer k-mesh moved HSE06's by 3%, 1% and under 1%. The array's shape matters. For 147 dopants in two shapes of cell, scaled to one concentration, r²SCAN's change of gap differed by a median of 0.012 eV (28% of it), and for one in ten by over 0.04 eV, or more than its own size. Between two shapes of cell, for 120 donors and acceptors in r²SCAN, the dopant's effect on the Fermi level differed by a median of 0.006 eV (2% of its depth), and for one in ten by over 0.04 eV (9%). Its effect on the mass differed by under 4% of the mass for nine in ten.", "r²SCAN, a meta-GGA": {"k_mesh": "3×3×3, through Γ", "spin": "It was run without spin.", "outcome": "Each dopant gives 1 free electron to the host's conduction band, or 6.6×10²⁰ cm⁻³.", "undoped_gap_eV": 2.659, "gap_change_eV": 0.098, "conduction_edge": {"shift_eV": 0.083, "weight_kept_percent": 97, "on_the_dopant_percent": 1.4}, "valence_edge": {"shift_eV": -0.015, "weight_kept_percent": 92, "on_the_dopant_percent": 0.0, "split_between": [{"shift_eV": -0.06, "weight_percent": 27}, {"shift_eV": 0.011, "weight_percent": 63}]}, "free_electrons": {"with_the_dopant": {"fermi_level_above_the_conduction_edge_eV": 0.631, "fermi_level_above_the_valence_edge_eV": 3.387, "absorption_edge's_rise_eV": 0.734, "optical_mass_in_electron_masses": 0.508, "unscreened_plasma_energy_eV": 1.34}, "undoped_in_a_uniform_background": {"gap_change_eV": -0.014, "fermi_level_above_the_conduction_edge_eV": 0.754, "absorption_edge's_rise_eV": 0.745, "optical_mass_in_electron_masses": 0.438, "unscreened_plasma_energy_eV": 1.44}, "undoped_with_rigid_bands": {"fermi_level_above_the_conduction_edge_eV": 0.752, "absorption_edge's_rise_eV": 0.757, "optical_mass_in_electron_masses": 0.438, "optical_mass_by_axis": {"along a": 0.429, "along b": 0.448, "along c": 0.439}, "unscreened_plasma_energy_eV": 1.44, "states_at_the_fermi_level_per_eV_cm3": 1.6e+21}, "rigid_bands'_change_with_spin_orbit_coupling": {"fermi_level's_depth_eV": 0.0, "optical_mass_percent": 0}}, "band_at_the_fermi_surface": {"slope_over_the_undoped_band's": 0.86, "with_only_the_seven_nearest_put_down_to_the_array": 0.86, "with_the_array's_own_slowing": 0.81, "weight_kept_percent": 88, "on_the_dopant_percent": 0.6, "mostly_in_its_shell": "s", "on_the_replaced_atom_when_undoped_percent": 1.0}, "scattering_potential_for_electrons_eV_ang3": 140.0, "notes": ["The dopant's effect on the Fermi level's depth is uncertain. Against the uniform background it's -0.12 eV by the sampled k-points, but -0.08 eV by the two cells' own k-meshes, of a depth of 0.63 eV."]}, "TASK, a meta-GGA made for band gaps": {"k_mesh": "3×3×3, through Γ", "spin": "It was run without spin.", "outcome": "Each dopant gives 1 free electron to the host's conduction band, or 6.6×10²⁰ cm⁻³.", "undoped_gap_eV": 3.782, "gap_change_eV": 0.048, "conduction_edge": {"shift_eV": 0.035, "weight_kept_percent": 98, "on_the_dopant_percent": 1.1}, "valence_edge": {"shift_eV": -0.012, "weight_kept_percent": 92, "on_the_dopant_percent": 0.0, "split_between": [{"shift_eV": -0.056, "weight_percent": 29}, {"shift_eV": 0.015, "weight_percent": 61}]}, "free_electrons": {"with_the_dopant": {"fermi_level_above_the_conduction_edge_eV": 0.548, "fermi_level_above_the_valence_edge_eV": 4.377, "absorption_edge's_rise_eV": 0.6, "optical_mass_in_electron_masses": 0.569, "unscreened_plasma_energy_eV": 1.27}, "undoped_in_a_uniform_background": {"gap_change_eV": -0.048, "fermi_level_above_the_conduction_edge_eV": 0.691, "absorption_edge's_rise_eV": 0.648, "optical_mass_in_electron_masses": 0.456, "unscreened_plasma_energy_eV": 1.41}, "undoped_with_rigid_bands": {"fermi_level_above_the_conduction_edge_eV": 0.687, "absorption_edge's_rise_eV": 0.691, "optical_mass_in_electron_masses": 0.458, "optical_mass_by_axis": {"along a": 0.446, "along b": 0.473, "along c": 0.458}, "unscreened_plasma_energy_eV": 1.41, "states_at_the_fermi_level_per_eV_cm3": 1.6e+21}}, "band_at_the_fermi_surface": {"slope_over_the_undoped_band's": 0.81, "with_only_the_seven_nearest_put_down_to_the_array": 0.79, "with_the_array's_own_slowing": 0.74, "weight_kept_percent": 83, "on_the_dopant_percent": 0.6, "mostly_in_its_shell": "s", "on_the_replaced_atom_when_undoped_percent": 1.0}, "scattering_potential_for_electrons_eV_ang3": 120.0, "notes": ["The dopant's effect on the Fermi level's depth is uncertain. Against the uniform background it's -0.14 eV by the sampled k-points, but -0.07 eV by the two cells' own k-meshes, of a depth of 0.55 eV."]}, "LAK, a meta-GGA made for gaps and bonding": {"k_mesh": "3×3×3, through Γ", "spin": "It was run without spin.", "outcome": "Each dopant gives 1 free electron to the host's conduction band, or 6.6×10²⁰ cm⁻³.", "undoped_gap_eV": 2.854, "gap_change_eV": 0.1, "conduction_edge": {"shift_eV": 0.086, "weight_kept_percent": 98, "on_the_dopant_percent": 1.3}, "valence_edge": {"shift_eV": -0.014, "weight_kept_percent": 92, "on_the_dopant_percent": 0.0, "split_between": [{"shift_eV": -0.056, "weight_percent": 28}, {"shift_eV": 0.013, "weight_percent": 61}]}, "free_electrons": {"with_the_dopant": {"fermi_level_above_the_conduction_edge_eV": 0.622, "fermi_level_above_the_valence_edge_eV": 3.576, "absorption_edge's_rise_eV": 0.725, "optical_mass_in_electron_masses": 0.51, "unscreened_plasma_energy_eV": 1.34}, "undoped_in_a_uniform_background": {"gap_change_eV": -0.004, "fermi_level_above_the_conduction_edge_eV": 0.741, "absorption_edge's_rise_eV": 0.74, "optical_mass_in_electron_masses": 0.44, "unscreened_plasma_energy_eV": 1.44}, "undoped_with_rigid_bands": {"fermi_level_above_the_conduction_edge_eV": 0.74, "absorption_edge's_rise_eV": 0.744, "optical_mass_in_electron_masses": 0.44, "optical_mass_by_axis": {"along a": 0.431, "along b": 0.449, "along c": 0.441}, "unscreened_plasma_energy_eV": 1.44, "states_at_the_fermi_level_per_eV_cm3": 1.6e+21}}, "band_at_the_fermi_surface": {"slope_over_the_undoped_band's": 0.86, "with_only_the_seven_nearest_put_down_to_the_array": 0.85, "with_the_array's_own_slowing": 0.81, "weight_kept_percent": 88, "on_the_dopant_percent": 0.6, "mostly_in_its_shell": "s", "on_the_replaced_atom_when_undoped_percent": 1.0}, "scattering_potential_for_electrons_eV_ang3": 130.0, "notes": ["The dopant's effect on the Fermi level's depth is uncertain. Against the uniform background it's -0.12 eV by the sampled k-points, but -0.08 eV by the two cells' own k-meshes, of a depth of 0.62 eV."]}, "no_result": {"HSE06": "It wasn't run in this cell."}, "agreement": "The methods agree on the number of free carriers. At the undoped lattice the gap widens in r²SCAN, TASK and LAK. Against the rigid bands', the optical mass rises in r²SCAN, TASK and LAK."}, "run_times": ["PBEsol relaxation of a doped cell in VASP, 12 runs (64 atoms): 429 to 971 s each on 8 vCPUs (AMD EPYC, Intel Xeon).", "r²SCAN relaxation of a doped cell in VASP, 5 runs (64 to 128 atoms): 1,579 to 6,421 s each on 32 vCPUs (AMD EPYC, Intel Xeon).", "r²SCAN bands of the doped cell in VASP (128 atoms): 1,124 s on 32 vCPUs (Intel Xeon).", "r²SCAN bands of the undoped cell in VASP (128 atoms): 1,549 s on 32 vCPUs (Intel Xeon).", "r²SCAN bands of the undoped cell with carriers in a uniform background in VASP (128 atoms): 1,183 s on 32 vCPUs (AMD EPYC).", "TASK bands of the doped cell in VASP (128 atoms): 2,054 s on 32 vCPUs (AMD EPYC).", "TASK bands of the undoped cell in VASP (128 atoms): 2,037 s on 32 vCPUs (AMD EPYC).", "TASK bands of the undoped cell with carriers in a uniform background in VASP (128 atoms): 1,619 s on 32 vCPUs (AMD EPYC).", "LAK bands of the doped cell in VASP (128 atoms): 2,487 s on 32 vCPUs (AMD EPYC).", "LAK bands of the undoped cell in VASP (128 atoms): 1,264 s on 32 vCPUs (AMD EPYC).", "LAK bands of the undoped cell with carriers in a uniform background in VASP (128 atoms): 1,695 s on 32 vCPUs (Intel Xeon).", "r²SCAN stress of the doped cell in VASP (128 atoms): 2,516 s on 32 vCPUs (AMD EPYC).", "r²SCAN stress of the undoped cell in VASP (128 atoms): 3,729 s on 32 vCPUs (AMD EPYC)."]}